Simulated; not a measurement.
{"formula": "Be3Al2Si6O18", "space_group": "P6/mcc", "property": "relaxed structure and ground state", "method": {"name": "r²SCAN", "program": "VASP 6.6.1", "in_general": "The crystal is relaxed with density functional theory in VASP, a plane-wave PAW code, using r²SCAN, a meta-GGA functional, with spin. DFT starts from a learned potential's guess (PET-MAD or PET-OMat) where that lies near the starting structure, and from the starting structure too where the guess goes far. A few collinear magnetic orders are tried wherever a moment survives, and the relaxation keeps the starting symmetry unless such an order lowers it. All this is at 0 K, for perfectly ordered crystals, without zero-point energy, spin–orbit coupling, a Hubbard U or long-range dispersion forces. VASP gives the energies, forces and stresses, and our own optimiser moves the atoms and the cell, with the stress corrected for the finite cutoff."}, "structure": {"cell": {"a": 9.216, "c": 9.212}, "sites": [["Be", "6f", 0.5, 0, 0.25], ["Al", "4c", "1/3", "2/3", 0.25], ["Si", "12l", 0.116, 0.3882, 0], ["O", "12l", 0.0736, 0.7632, 0], ["O", "24m", 0.1456, 0.4993, 0.1454]], "relaxed_in": "r²SCAN", "starting_structure": "a measured one from the Crystallography Open Database", "before_relaxation": {"space_group": "P6/mcc", "cell": {"a": 9.208, "c": 9.188}, "sites": [["Be", "6f", 0.5, 0, 0.25], ["Al", "4c", "1/3", "2/3", 0.25], ["Si", "12l", 0.1159, 0.3876, 0], ["O", "12l", 0.0734, 0.7631, 0], ["O", "24m", 0.1456, 0.4985, 0.1453]]}}, "values": {"volume_Å3_per_atom": 11.68, "density_g_per_cm3": 2.63, "formation_energy_eV_per_atom": -3.074, "cohesive_energy_eV_per_atom": 6.42, "band_gap_eV": 6.15, "least_direct_gap_eV": 6.23, "magnetic_order": "none"}, "measured": ["Measured at an unlisted temperature: a = 9.208 Å and c = 9.188 Å (Hazen et al., American Mineralogist 71, 977, 1986; COD 9001018). The relaxed volume is 0.4% larger. In the measured cell, the relaxed fractional coordinates put every atom within 0.01 Å of its measured place."], "notes_on_the_results": {"notes": ["Relaxed Be₃Al₂Si₆O₁₈: space group P6/mcc, 58 atoms in the primitive cell, 11.68 Å³ per atom, 2.63 g/cm³", "Neighbours: Be has 4 O at 1.65 Å [BeO₄, with angles of 91, 109 and 132°]. Al has 6 O at 1.91 Å [AlO₆ octahedron, angles 76 to 97°]. Si has 4 O (2 at 1.60 and 2 at 1.62 Å) [SiO₄ tetrahedron]. O1 has 2 Si at 1.60 Å (168° apart). O2 has 1 Si at 1.62 Å, 1 Be at 1.65 Å and 1 Al at 1.91 Å. The shortest Be–Al distance is 2.66 Å, Be–Si 2.93 Å, Si–Si 3.18 Å and Al–Si 3.28 Å.", "Formation energy: −3.074 eV per atom, from hcp Be (space group P6_3/mmc), fcc Al (space group Fm-3m), Si (space group Fd-3m) and O₂ molecules.", "Magnetism: no moments survive from a start with parallel spins.", "Band gap (r²SCAN): 6.15 eV, indirect, from K to Γ. The least direct gap is 6.23 eV, at Γ."]}, "run_times": {"this_calculation": ["The learned potential PET-MAD, first guess at the structure, which DFT may not use (58 atoms): 14 s on 4 vCPUs (Intel Xeon).", "VASP, r²SCAN single point (58 atoms, 2×2×2 k-mesh, spin-polarised, light settings): 15 min on 4 vCPUs (AMD EPYC).", "VASP, r²SCAN single point (58 atoms, 4×4×4 k-mesh): 7.5 min on 16 vCPUs (AMD EPYC).", "The learned potential PET-OMat, finite-difference Hessian to precondition DFT's relaxation (58 atoms): 9 s on 4 vCPUs (AMD EPYC).", "VASP, r²SCAN relaxation (58 atoms, 2×2×2 k-mesh, 2 steps): 7.3 min on 16 vCPUs (AMD EPYC).", "VASP, r²SCAN single point with band energies (58 atoms, 3×3×3 k-mesh, bands at 66 k-points): 31 min on 16 vCPUs (AMD EPYC).", "Together these used 13 vCPU-hours."]}}